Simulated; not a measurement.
{"formula": "Mg2SnGeN4", "space_group": "Pmn2_1", "property": "relaxed structure and formation energy", "method": {"name": "r²SCAN", "program": "dft", "known_error": "On compounds other than oxides and halides in our tests, it missed measured formation enthalpies by 0.06 eV per atom and volumes by 1.6% on average. Its competing phases and elements may have used any of our builds. Put on one zero, their energies agreed within 0.13 meV per atom in nine of ten, but about one magnetic run in fifty ended in another state."}, "notes": ["A learned potential took the relaxation's first steps, and DFT finished it. No distortion of lower symmetry was looked for, except any that an order of spins or orbitals brings, so the crystal may be unstable against one.", "The values with spin–orbit coupling rest on a further run, with no atom moved. All the others leave it out.", "The hull is built from a list of measured and predicted phases of these elements, in the same method. Most of those were relaxed by a learned potential and then loosely by DFT, which in a few left the potential's cell as it was.", "A label such as N1 counts that element's sites, in the structure's order.", "The formation energy is relative to hcp Mg, grey Sn, diamond Ge and N₂ molecules.", "Our list of phases has no other structure of this formula, so none was compared.", "The gap in r²SCAN is typically 20 to 30% too narrow, by our tests."], "structure": {"cell": {"a": 6.532, "b": 5.856, "c": 5.329}, "sites": [["Mg", "4b", 0.249, 0.1658, 0], ["Sn", "2a", 0, 0.3462, 0.4962], ["Ge", "2a", 0, 0.6665, 0.9935], ["N", "2a", 0, 0.364, 0.1066], ["N", "2a", 0, 0.6693, 0.6445], ["N", "4b", 0.2337, 0.824, 0.1063]], "relaxed_in": "r²SCAN", "before_relaxation": {"source": "a calculated one from the Alexandria database", "space_group": "Pmn2_1", "cell": {"a": 6.59, "b": 5.914, "c": 5.388}, "sites": [["Mg", "4b", 0.2491, 0.1661, 0], ["Sn", "2a", 0, 0.3463, 0.4967], ["Ge", "2a", 0, 0.6663, 0.9942], ["N", "2a", 0, 0.3637, 0.1074], ["N", "2a", 0, 0.6695, 0.6455], ["N", "4b", 0.2336, 0.8249, 0.1074]]}}, "values": {"formation_energy_eV_per_atom": -0.598, "energy_above_hull_meV_per_atom": 19, "cohesive_energy_eV_per_atom": 4.31, "band_gap_eV": 1.95, "gap_is_direct": true, "least_direct_gap_eV": 1.95, "density_g_per_cm3": 4.82, "volume_Å3_per_atom": 12.74, "magnetic_order": "none", "formation_energy_with_spin_orbit_eV_per_atom": -0.597, "band_gap_with_spin_orbit_eV": 1.95, "least_direct_gap_with_spin_orbit_eV": 1.95, "dimensions_of_bonding": 3, "is_polar": true, "nearest_neighbours_Å": {"Ge–N": 1.86, "Mg–N": 2.05, "Sn–N": 2.05}, "neighbours": {"Mg": "4 N (1 at 2.05, 2 at 2.08 and 1 at 2.10 Å) [MgN₄ tetrahedron, angles 105 to 115°]", "Sn": "4 N (1 at 2.05, 1 at 2.08 and 2 at 2.09 Å) [SnN₄ tetrahedron]", "Ge": "4 N (1 at 1.86, 1 at 1.87 and 2 at 1.88 Å) [GeN₄ tetrahedron]", "N1": "1 Ge at 1.87 Å, 2 Mg at 2.08 Å and 1 Sn at 2.08 Å", "N2": "1 Ge at 1.86 Å, 1 Sn at 2.05 Å and 2 Mg at 2.05 Å", "N3": "1 Ge at 1.88 Å, 2 Mg at 2.08 and 2.10 Å and 1 Sn at 2.09 Å"}, "shortest_distances_of_other_pairs_Å": {"Sn–Ge": 3.25, "Mg–Ge": 3.25, "Mg–Mg": 3.25, "Mg–Sn": 3.28}, "lowest_mixture_of_other_formulas": [{"formula": "MgGeN2", "space_group": "Pna2_1", "share_of_atoms": 0.5, "formation_energy_eV_per_atom": -0.734, "structure_is_from": "the Materials Project"}, {"formula": "MgSnN2", "space_group": "Pna2_1", "share_of_atoms": 0.5, "formation_energy_eV_per_atom": -0.501, "structure_is_from": "the Materials Project"}], "energy_above_that_mixture_meV_per_atom": 19}, "notes_on_the_results": {"notes": ["Through its 4 N, Mg shares corners with 4 Mg (Mg–N–Mg 103 to 106°), 4 Sn and 4 Ge. Through its 4 N, Sn shares corners with 8 Mg and 4 Ge. Through its 4 N, Ge shares corners with 8 Mg and 4 Sn.", "No moments survive from a start with parallel spins.", "The band gap is direct, at Γ."]}, "run_times": {"relaxation_and_ground_state": ["The learned potential PET-MAD, first guess at the structure, which DFT may not use (16 atoms): 11 s on 4 vCPUs (AMD EPYC).", "r²SCAN single point, 3 runs (16 atoms): from 9 s (36 k-points) to 22 s (200 k-points) on 4 vCPUs (AMD EPYC), summing to 51 s.", "r²SCAN relaxation (16 atoms, 48 k-points, 5 steps): 21 s on 4 vCPUs (AMD EPYC).", "r²SCAN single point with band energies (16 atoms, 48 k-points, bands at 90 k-points): 12 s on 16 vCPUs (AMD EPYC).", "r²SCAN single point with band energies, 2 runs (16 atoms, 48 k-points): 11 s (bands at 10 k-points) and 13 s (bands at 14 k-points) on 4 vCPUs (AMD EPYC).", "r²SCAN+SOC single point with band energies (16 atoms, 36 k-points, bands at 11 k-points): 15 s on 16 vCPUs (AMD EPYC).", "Together these used 14 vCPU-minutes."]}}